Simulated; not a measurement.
{"formula": "ZnHf4N3", "space_group": "P6_3/mmc", "property": "plasma frequency and Fermi velocity", "method": {"name": "r²SCAN", "program": "The DFT code and BoltzTraP2 26.3.1", "known_error": "In our tests on 28 metals, its plasma frequencies missed the measured ones by 13% in the median and were mostly too high, most of all in the magnets Fe and FeSn, at 1.7 and 2.6 times the measured."}, "notes": ["BoltzTraP2 interpolated the bands from 616 irreducible k-points. The sums over the Fermi surface are at 300 K, without spin–orbit coupling. The plasma frequency is Drude's, unscreened. All electrons are taken to have one mean free path λ, which isn't calculated. Correlations that make electrons heavier are left out."], "structure": {"cell": {"a": 3.207, "c": 24.288}, "sites": [["Zn", "2c", "1/3", "2/3", 0.25], ["Hf", "4e", 0, 0, 0.1591], ["Hf", "4f", "1/3", "2/3", 0.0555], ["N", "2a", 0, 0, 0], ["N", "4f", "1/3", "2/3", 0.6069]], "relaxed_in": "r²SCAN", "starting_structure": "a calculated one from the Open Quantum Materials Database"}, "values": {"plasma_frequency_eV": 3.29, "rms_fermi_velocity_1e5_m_per_s": 4.02, "resistivity_times_mean_free_path_1e-16_ohm_m2": 19.2, "lowest_plasma_frequency_eV": 3.1, "highest_plasma_frequency_eV": 3.39, "resistivity_times_mean_free_path_along_best_axis_1e-16_ohm_m2": 18.0, "resistivity_times_mean_free_path_along_worst_axis_1e-16_ohm_m2": 22.0}, "ground_state": {"method": "r²SCAN", "program": "dft", "energy_above_hull_meV_per_atom": 62, "magnetic_order": "none"}, "notes_on_the_results": {"notes": ["The plasma frequency is 3.39 eV in the ab plane and 3.10 along c, with a root mean square of 3.29. On their own k-mesh, these sums have 0.35 states per eV and atom at the Fermi level.", "The resistivity times λ is 18.0 × 10⁻¹⁶ Ω m² in the ab plane and 22.0 along c, with a harmonic mean of 19.2."]}, "run_times": {"this_property": ["r²SCAN single point with band energies, 7 runs (16 atoms, 288 k-points): from 13 s (bands at 54 k-points) to 43 s (bands at 320 k-points) on 16 vCPUs (AMD EPYC), summing to 3.3 min.", "BoltzTraP2, band interpolation and Boltzmann transport, 4 runs (16 atoms, 7 bands): from 4 s (54 irreducible k-points) to 6 s (616 irreducible k-points) on 4 vCPUs (AMD EPYC), summing to 18 s.", "Together these used 54 vCPU-minutes."]}}